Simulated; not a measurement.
{"formula": "BiSn4Se5", "space_group": "I4", "property": "plasma frequency and Fermi velocity", "method": {"name": "r²SCAN+rVV10", "program": "The DFT code and BoltzTraP2 26.3.1", "known_error": "In our tests on 28 metals, its plasma frequencies missed the measured ones by 13% in the median and were mostly too high, most of all in the magnets Fe and FeSn, at 1.7 and 2.6 times the measured."}, "notes": ["BoltzTraP2 interpolated the bands from 791 irreducible k-points. The sums over the Fermi surface are at 300 K, without spin–orbit coupling. The plasma frequency is Drude's, unscreened. All electrons are taken to have one mean free path λ, which isn't calculated. Correlations that make electrons heavier are left out."], "values": {"plasma_frequency_eV": 3.14, "rms_fermi_velocity_1e5_m_per_s": 6.05, "resistivity_times_mean_free_path_1e-16_ohm_m2": 32.5, "lowest_plasma_frequency_eV": 2.4, "highest_plasma_frequency_eV": 4.25, "resistivity_times_mean_free_path_along_best_axis_1e-16_ohm_m2": 20.7, "resistivity_times_mean_free_path_along_worst_axis_1e-16_ohm_m2": 45.5}, "structure": {"cell": {"a": 9.46, "c": 6.124}, "sites": [["Bi", "2a", 0, 0, 0], ["Sn", "8c", 0.1017, 0.2975, 0.5064], ["Se", "2a", 0, 0, 0.4863], ["Se", "8c", 0.1003, 0.2983, 0.0418]], "relaxed_in": "r²SCAN+rVV10", "starting_structure": "a calculated one from the Alexandria database"}, "ground_state": {"method": "r²SCAN+rVV10", "program": "dft", "energy_above_hull_meV_per_atom": 85, "magnetic_order": "none"}, "notes_on_the_results": {"notes": ["The plasma frequency is 2.40 eV in the ab plane and 4.25 along c, with a root mean square of 3.14. On their own k-mesh, these sums have 0.28 states per eV and atom at the Fermi level.", "The resistivity times λ is 45.5 × 10⁻¹⁶ Ω m² in the ab plane and 20.7 along c, with a harmonic mean of 32.5."]}, "run_times": {"this_property": ["r²SCAN+rVV10 single point with band energies, 7 runs (10 atoms, 180 k-points): from 10 s (bands at 42 k-points) to 52 s (bands at 791 k-points) on 16 vCPUs (AMD EPYC), summing to 4.0 min.", "BoltzTraP2, band interpolation and Boltzmann transport, 4 runs (10 atoms, 4 bands): from 5 s (42 irreducible k-points) to 7 s (282 irreducible k-points) on 4 vCPUs (AMD EPYC), summing to 23 s.", "Together these used 66 vCPU-minutes."]}}